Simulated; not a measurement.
{"formula": "Sr2CaScSe4", "space_group": "P2/m", "property": "Bader charges", "method": {"name": "r²SCAN+rVV10, with Bader's analysis of the density", "program": "our DFT code", "known_error": "In our tests on over 100 crystals, our DFT code's and VASP's mean charges of an element differed by 0.01 e in the median, and by about 0.3 e at most, in perchlorates, where our DFT code's match a calculation with all the electrons."}, "notes": ["A Bader charge is not an oxidation state: in a salt it's usually smaller, and in an alloy it also counts how the atoms share the space.", "Our own script averages the atoms' charges, and gives any maximum of the density on a bond between two like atoms of a non-metal or metalloid to those atoms.", "Electrons between the atoms, as in an electride, count as an atom's unless the density has a maximum there."], "caution": "The crystal's structure or ground state is in some doubt; see the notes after the results.", "structure": {"cell": {"a": 7.253, "b": 4.17, "c": 7.306, "beta": 109.18}, "sites": [["Sr", "1a", 0, 0, 0], ["Sr", "1e", 0.5, 0.5, 0], ["Ca", "1f", 0, 0.5, 0.5], ["Sc", "1g", 0.5, 0, 0.5], ["Se", "2m", 0.2534, 0, 0.7281], ["Se", "2n", 0.268, 0.5, 0.2768]], "relaxed_in": "r²SCAN+rVV10", "starting_structure": "a calculated one from the Alexandria database"}, "values": {"mean_charges_e": {"Sr": 1.44, "Ca": 1.46, "Sc": 1.69, "Se": -1.51}, "mean_basin_volumes_Å3": {"Sr": 19.0, "Ca": 13.5, "Sc": 12.4, "Se": 36.2}}, "ground_state": {"method": "r²SCAN+rVV10", "program": "our DFT code", "energy_above_hull_meV_per_atom": 68, "magnetic_order": "ferromagnetic", "kind_of_order_is_decided_in_this_method": false}, "notes_on_the_results": {"notes": ["The remaining notes are on the crystal's structure and ground state.", "DFT often gives a metal weak moments that the real one lacks, so this one's may not be real."]}, "run_times": {"this_property": ["Our DFT code, r²SCAN+rVV10 single point with Bader charges (8 atoms, 420 k-points, spin-polarised): 66 s on 16 vCPUs (Intel Xeon)."]}}